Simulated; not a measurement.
{"formula": "LuNiGa4", "space_group": "Cmcm", "property": "surface energy and work function", "of": {"face": "(1 1 2)", "termination": "Ga, with Ni at 0.15 Å beneath it as cut"}, "method": {"name": "r²SCAN on a slab", "program": "dft", "known_error": "In our r²SCAN tests, work functions were 0.2 eV too low on average and up to 0.7 (37 faces of 16 crystals), and five elements' mean surface energies within 21% of measurement; compounds' are untested."}, "notes": ["The slab has no spin, so any moment that Ni would take up at the face is left out.", "The surface stress is rough: in our test on one face of a metal, it went from 0.8 to 1.9 N/m with the mesh and the thickness.", "The cut breaks 17.9 Ga–Ga (2.60 to 3.28 Å), 17.9 Lu–Ga (2.96 to 3.37 Å), 7.7 Ni–Ga (2.39 to 2.46 Å) and 2.6 Lu–Ni (3.04 Å) bonds per nm², for the two new faces together.", "The slab is bare and stoichiometric. A learned potential (PET-OMat) chose its cut and starting positions, from which r²SCAN relaxed it. A reconstruction may have been missed, and no other thickness was tried."], "values": {"surface_energy_J_per_m2": 1.07, "work_function_eV": 4.3, "tensile_surface_stress_averaged_over_directions_N_per_m": 1.7, "outer_atoms_move_out_from_slab_middle_A": {"Ga": -0.08}}, "structure": {"cell": {"a": 4.008, "b": 14.889, "c": 6.552}, "sites": [["Lu", "4c", 0, 0.378, 0.25], ["Ni", "4c", 0, 0.7249, 0.25], ["Ga", "4a", 0, 0, 0], ["Ga", "4c", 0, 0.5687, 0.25], ["Ga", "8f", 0, 0.1843, 0.0513]], "relaxed_in": "r²SCAN", "starting_structure": "a calculated one from the Materials Project", "slab": {"atoms": 60, "thickness_A": 12.5, "surface_cell": {"a": 7.71, "b": 10.35, "gamma": 101.6}}}, "ground_state": {"method": "r²SCAN", "program": "dft", "energy_above_hull_meV_per_atom": 0, "magnetic_order": "none"}, "run_times": {"this_property": ["The learned potential PET-OMat, first guess at the structure, which DFT may not use (12 atoms): 8 s on 4 vCPUs (Intel Xeon).", "The learned potential PET-OMat, screening and relaxations of candidate slabs, 3 runs (at most 112 atoms): from 40 s (1 face) to 5.6 min (14 faces) on 16 vCPUs (AMD EPYC), summing to 7.5 min.", "r²SCAN relaxation in a fixed cell, 4 runs (cell with vacuum, 5 steps): from 40 s (24 atoms, 54 k-points) to 1.9 min (60 atoms, 20 k-points) on 16 vCPUs (AMD EPYC), summing to 4.7 min.", "r²SCAN single point, 8 runs: from 31 s (12 atoms, 1,134 k-points) to 3.5 min (60 atoms, 48 k-points, cell with vacuum) on 16 vCPUs (AMD EPYC), summing to 10 min.", "Together these used 6.0 vCPU-hours.", "These runs were for 4 cuts of its faces together."]}}